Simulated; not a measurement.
{"formula": "Y3NiB7", "space_group": "Cmcm", "property": "relaxed structure and formation energy", "method": {"name": "r²SCAN", "program": "dft", "known_error": "On alloys and other crystals with few anions or none in our tests, it missed measured formation enthalpies by 0.05 eV per atom and volumes by 1.5% on average. Its competing phases and elements may have used any of our builds. Put on one zero, their energies agreed within 0.13 meV per atom in nine of ten, but about one magnetic run in fifty ended in another state."}, "notes": ["A learned potential took the relaxation's first steps, and DFT finished it. No distortion of lower symmetry was looked for, except any that an order of spins or orbitals brings, so the crystal may be unstable against one.", "The hull is built from a list of measured and predicted phases of these elements, in the same method. Most of those were relaxed by a learned potential and then loosely by DFT, which in a few left the potential's cell as it was.", "In our tests the cohesive energies of 22 transition metals missed by 0.4 eV per atom on average, and a compound carries its elements' errors in proportion.", "The states at the Fermi level are averaged over about 0.1 eV.", "A label such as Y1 counts that element's sites, in the structure's order.", "The formation energy is relative to hcp Y (ferromagnetic in r²SCAN, unlike the real metal; the moments lower that metal by about 40 meV per Y atom), ferromagnetic fcc Ni and α-rhombohedral B.", "Our list of phases has no other structure of this formula, so none was compared."], "values": {"formation_energy_eV_per_atom": -0.552, "energy_above_hull_meV_per_atom": 95, "cohesive_energy_eV_per_atom": 6.04, "band_gap_eV": 0.0, "states_at_fermi_level_per_eV_per_atom": 0.34, "unenhanced_sommerfeld_coefficient_mJ_per_K2_per_mol_of_atoms": 0.81, "density_g_per_cm3": 5.27, "volume_Å3_per_atom": 11.5, "magnetic_order": "none", "dimensions_of_bonding": 3, "is_polar": false, "nearest_neighbours_Å": {"B–B": 1.72, "Ni–B": 2.25, "Y–B": 2.61}, "neighbours": {"Y1": "10 B (4 at 2.65, 4 at 2.67 and 2 at 2.69 Å), 1 Ni at 2.96 Å and 8 Y (4 at 3.42, 2 at 3.43 and 2 at 3.63 Å) [1 more B at 3.47 Å]", "Y2": "11 B at 2.61 to 2.72 Å, 2 Ni at 3.02 and 3.09 Å and 7 Y at 3.42 to 3.63 Å", "Ni": "10 B (2 at 2.25, 4 at 2.27 and 4 at 2.32 Å) and 5 Y (1 at 2.96, 2 at 3.02 and 2 at 3.09 Å)", "B1": "2 B at 1.72 Å (116° apart), 2 Ni at 2.25 Å and 4 Y at 2.69 Å", "B2": "3 B (1 at 1.90 and 2 at 1.96 Å) and 6 Y at 2.65 to 2.72 Å", "B3": "3 B (1 at 1.79, 1 at 1.84 and 1 at 1.90 Å), 2 Ni at 2.27 Å and 4 Y (2 at 2.65 and 2 at 2.66 Å)", "B4": "3 B (1 at 1.72, 1 at 1.79 and 1 at 1.87 Å), 2 Ni at 2.32 Å and 4 Y (2 at 2.61 and 2 at 2.65 Å)"}, "shortest_distances_of_other_pairs_Å": {"Ni–Ni": 3.43}, "lowest_mixture_of_other_formulas": [{"formula": "Y2B5", "space_group": "P2_1/c", "share_of_atoms": 0.778, "formation_energy_eV_per_atom": -0.668, "structure_is_by_analogy": true}, {"formula": "YNi2B2", "space_group": "C2/c", "share_of_atoms": 0.202, "formation_energy_eV_per_atom": -0.594, "structure_is_from": "the Materials Project"}, {"formula": "YNi", "space_group": "Pnma", "share_of_atoms": 0.02, "formation_energy_eV_per_atom": -0.374, "structure_is_from": "the Materials Project"}], "energy_above_that_mixture_meV_per_atom": 95}, "structure": {"cell": {"a": 3.428, "b": 15.779, "c": 9.353}, "sites": [["Y", "4c", 0, 0.2432, 0.25], ["Y", "8f", 0, 0.1058, 0.5619], ["Ni", "4c", 0, 0.0553, 0.25], ["B", "4c", 0, 0.4634, 0.25], ["B", "8f", 0, 0.2729, 0.5327], ["B", "8f", 0, 0.3708, 0.6518], ["B", "8f", 0, 0.479, 0.5934]], "relaxed_in": "r²SCAN", "before_relaxation": {"source": "a calculated one from the Alexandria database", "space_group": "Cmcm", "cell": {"a": 3.434, "b": 15.777, "c": 9.368}, "sites": [["Y", "4c", 0, 0.2429, 0.25], ["Y", "8f", 0, 0.1058, 0.5619], ["Ni", "4c", 0, 0.055, 0.25], ["B", "4c", 0, 0.4632, 0.25], ["B", "8f", 0, 0.2729, 0.5323], ["B", "8f", 0, 0.3704, 0.6514], ["B", "8f", 0, 0.479, 0.5928]]}}, "notes_on_the_results": {"notes": ["The relaxed crystal is itself among the listed phases, one built by analogy with a form of Y₃FeB₇.", "No lower state came from starting with parallel or opposed spins."]}, "run_times": {"relaxation_and_ground_state": ["The learned potential PET-OMat, first guess at the structure, which DFT may not use (22 atoms): 11 s on 4 vCPUs (AMD EPYC).", "r²SCAN single point, 2 runs (22 atoms): 28 s (144 k-points, light settings) and 77 s (40 k-points, spin-polarised) on 4 vCPUs (Intel Xeon).", "r²SCAN single point, 9 runs: from 13 s (22 atoms, 144 k-points, spin-polarised, light settings) to 60 s (44 atoms, 72 k-points, spin-polarised, light settings) on 16 vCPUs, summing to 4.5 min.", "r²SCAN relaxation (22 atoms, 192 k-points, 6 steps): 27 s on 16 vCPUs (AMD EPYC).", "r²SCAN single point with band energies (22 atoms, 240 k-points, bands at 181 k-points): 16 s on 16 vCPUs (AMD EPYC).", "Together these used 91 vCPU-minutes."]}}